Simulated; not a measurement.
{"formula": "CoPtSi4", "space_group": "P4/mmm", "property": "electric field gradients and quadrupole couplings", "method": {"name": "r²SCAN", "program": "dft", "known_error": "These runs use's own PAW data, which differ from the ground state's."}, "notes": ["The gradients are for atoms at rest. Vzz is the tensor's principal value of largest size. A coupling is the size of eQVzz/h, for the isotope's tabulated quadrupole moment Q (Stone, IAEA, INDC(NDS)-0833, 2021).", "Spin–orbit coupling is left out, which can move the gradients at and beside Pt. In our tests it moved some heavy elements' by next to nothing, and Bi's in Bi₂Se₃ by over half.", "We haven't compared a gradient at Pt with measurement, so the known error doesn't cover it."], "caution": "Some of these results are doubtful; see the notes after them.", "structure": {"cell": {"a": 3.819, "c": 5.794}, "sites": [["Co", "1a", 0, 0, 0], ["Pt", "1d", 0.5, 0.5, 0.5], ["Si", "4i", 0, 0.5, 0.2257]], "relaxed_in": "r²SCAN", "starting_structure": "a guess, made by putting other elements into another crystal's structure, and relaxing or resizing it with learned potentials"}, "values": {"sites": {"Co": {"Vzz_1e21_V_per_m2": -2.6, "asymmetry": 0.0, "isotope": "59Co", "quadrupole_coupling_size_MHz": 26.4, "highest_NQR_line_MHz": 5.65}, "Pt": {"Vzz_1e21_V_per_m2": 2.68, "asymmetry": 0.0, "Vzz_axis": "along c"}, "Si": {"Vzz_1e21_V_per_m2": 2.01, "asymmetry": 0.95}}}, "ground_state": {"method": "r²SCAN", "program": "dft", "energy_above_hull_meV_per_atom": 0, "magnetic_order": "none"}, "notes_on_the_results": {"notes": ["By Löwdin's projections in the DFT code, Pt's d orbitals hold 8.90 electrons, and dxy + dx²−y² − (dxz + dyz)/2 − dz² is +0.10, with z along the axis of Vzz. These counts move charge from anions to cations, so they compare only between sites with like neighbours, and to about 0.03 electron. A positive imbalance makes Vzz more positive, but uneven p orbitals, which aren't counted, often outweigh it.", "The gradient at Pt is what is left of large parts that cancel.", "At Co and Si, a coarser mesh of k-points may change the gradient by up to a quarter, or by 0.04 × 10²¹ V/m² where it is small.", "Where the asymmetry is near 1, Vzz's sign and axis say little."]}, "run_times": {"this_property": ["r²SCAN single point with electric field gradients (6 atoms, 4,500 k-points): 69 s on 4 vCPUs (Intel Xeon).", "r²SCAN single point with electric field gradients on a coarser k-mesh as a check (6 atoms, 2,268 k-points): 21 s on 4 vCPUs (Intel Xeon).", "r²SCAN single point (6 atoms, 972 k-points): 7 s on 4 vCPUs (AMD EPYC).", "Together these used 6.5 vCPU-minutes."]}}